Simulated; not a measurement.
{"formula": "V2InSn2", "space_group": "Cmce", "property": "altermagnetism and spin splitting", "method": {"name": "r²SCAN", "program": "The DFT code and BoltzTraP2 26.3.1", "known_error": "Its classing of a given order agreed with a second analysis for all 137 antiferromagnets in our tests, and r²SCAN overstated the largest splitting by 40% in the one metal that we set against photoemission (Yang et al., arXiv:2405.12575)."}, "notes": ["In the calculated order, spins are opposed in all of the V1–V1 pairs at 2.88 Å and in half of the V1–V2 pairs at 3.00 Å. An element's sites are numbered as they come in the structure. The real crystal's pattern can be another.", "The remaining notes are on the crystal's structure and ground state.", "r²SCAN puts grey tin, the reference for Sn, about 0.1 eV per atom too far below white tin, the metal (against the real difference in Mehl et al., arXiv:2010.07168). So a metal's formation energy can be about 0.1 eV too high for each Sn atom, as our fit to measured intermetallics also finds, with a wide scatter. That changes its energy above the hull only where elemental Sn is a competing phase.", "r²SCAN can give a metal moments that are too large, or that the real one lacks, and can choose the wrong order.", "r²SCAN's large moments on V made several metals' volumes over 5% too large in our tests."], "caution": "The crystal's structure or ground state is in some doubt; see the notes after the results.", "structure": {"cell": {"a": 5.764, "b": 20.103, "c": 6.869}, "sites": [["V", "8e", 0.25, 0.1669, 0.25], ["V", "8f", 0, 0.0855, 0.5503], ["In", "8e", 0.25, 0.0201, 0.25], ["Sn", "8f", 0, 0.118, 0.9343], ["Sn", "8f", 0, 0.2236, 0.5769]], "relaxed_in": "r²SCAN", "starting_structure": "a calculated one from the Open Quantum Materials Database"}, "values": {"is_altermagnet": true, "largest_spin_moment_within_a_sphere_μB": 1.98, "wave_type": "d", "mean_splitting_in_the_top_1_eV_of_filled_states_eV": 0.053, "mean_splitting_in_the_bottom_1_eV_of_empty_states_eV": 0.057, "largest_splitting_in_those_filled_states_eV": 0.337, "largest_spin_polarisation_of_a_current_percent": 21, "is_clearly_below_other_sorts_of_order": null, "best_other_order_less_best_altermagnet_meV_per_magnetic_atom": 14}, "ground_state": {"method": "r²SCAN", "program": "dft", "energy_above_hull_meV_per_atom": 66, "magnetic_order": "antiferromagnetic"}, "notes_on_the_results": {"notes": ["It is an altermagnet, of d-wave type. No translation or inversion takes one spin's atoms to the other's, but a twofold screw rotation does. So the two spins' bands are split, with a sign that changes across two surfaces through Γ. Of the orders that were searched, the best that isn't an altermagnet lies 14 meV per V higher. That compares the best order of each sort on the structure and k-points of the search's rougher runs, and so leaves out what each gains by relaxing. The two oppose about the same shares of the near pairs of spins, so a list of orders by those shares may show them as one. An order that alternates from cell to cell is no altermagnet. For each of the 7 distinct ways to double the cell, the one that is most like this order was also run, with no atom moved from this order's own relaxed structure. The lowest of those, which alternates across the (110) planes, lies 61 meV per V higher. The energy that is given for the best other order counts the lowest of the doubled cells too.", "The splittings leave out spin–orbit coupling, and are between each band and the same band of the other spin at its k-point. A mean splitting is over a mesh of 251 k-points that is skewed to keep off the planes where symmetry allows no splitting. The largest splitting found in the top 1 eV of the filled states is 0.34 eV, between −0.14 and +0.20 eV from the Fermi level, at a point near k = (0.38, 0.89, 0.19). Bands are paired in order of energy, which understates a splitting where they cross. By BoltzTraP2, at 300 K and with one relaxation time for both spins, a current is polarised by up to 21%, one way roughly along [1 1 2] and the other way roughly along [1 1 −2]. Here k is in the reciprocal axes of the conventional cell.", "The remaining notes are on the crystal's structure and ground state.", "In its magnetic order, a distortion strains the crystal by up to 1.0% and shifts atoms by up to 0.10 Å, which is averaged out in the structure that is given."]}, "run_times": {"this_property": ["r²SCAN single point with band energies (20 atoms, 216 k-points, bands at 125 k-points, spin-polarised): 4.0 min on 16 vCPUs (Intel Xeon).", "BoltzTraP2, band interpolation and Boltzmann transport for one spin (20 atoms, 8 bands, 271 irreducible k-points): 3 s on 16 vCPUs (AMD EPYC).", "r²SCAN single point, 8 runs (spin-polarised): from 52 s (20 atoms, 128 k-points) to 4.6 min (40 atoms, 64 k-points) on 16 vCPUs (Intel Xeon), summing to 20 min.", "Together these used 6.3 vCPU-hours."]}}